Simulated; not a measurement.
{"formula": "MgHg3Se4", "space_group": "P-43m", "property": "point defect", "of": {"defect": "Al on Mg's site"}, "method": {"name": "HSE06 supercell at one k-point, with the atoms held where r²SCAN+rVV10 left them after a search in PBEsol, and corrected for its size", "program": "VASP 6.6.1, with our DFT code for the band gap and the permittivities, and pydefect 0.10.1 for the correction"}, "notes": ["Charges from +1 to −1 were calculated, in a supercell of 48 atoms whose images lie 10.5 Å apart. There, at one mean-value k-point, away from Γ, VASP relaxed nine defect structures with PBEsol, and then, with r²SCAN+rVV10, the best at each charge that the defect held. A relaxation stops, often at its first step in the second functional, once it is predicted to gain under 4 meV more in the first or 8 meV in the second, and that gain is counted. One that runs out of steps may have up to 50 meV left. The size correction (after Kumagai and Oba) uses a static permittivity of 18.2, from our DFT code's perturbation theory with r²SCAN. That functional gives this crystal a direct gap of only 0.33 eV, so the permittivity is a rough one, from a coarse k-mesh that avoids the points of high symmetry.", "A shallow level's depth isn't the hybrid's own, since the model takes its mass and permittivity from the study in r²SCAN.", "The remaining notes are on the crystal's structure and ground state.", "The ground state's two gaps alone don't show whether spin–orbit coupling has inverted the bands."], "caution": "Some of these results are doubtful; see the notes after them.", "values": {"host_band_gap_eV": 0.77, "stable_charges": [1, 0], "transition_levels": [{"charges": "+1/0", "above_valence_band_eV": 0.77, "below_conduction_band_eV": 0.0, "kind": "shallow donor"}]}, "structure": {"cell": {"a": 6.089}, "sites": [["Mg", "1a", 0, 0, 0], ["Hg", "3c", 0, 0.5, 0.5], ["Se", "4e", 0.2437, 0.2437, 0.2437]], "relaxed_in": "r²SCAN+rVV10", "starting_structure": "a calculated one, made by putting other elements into a structure from the Materials Project or the Crystallography Open Database and relaxing it with the learned potential PET-OMat"}, "ground_state": {"method": "r²SCAN+rVV10", "program": "our DFT code", "energy_above_hull_meV_per_atom": 37, "magnetic_order": "none"}, "notes_on_the_results": {"notes": ["VASP then ran HSE06 on two of the defect's structures and on the perfect cell, with the atoms held. Those are the states that were stable in r²SCAN or might become so, and the hybrid hasn't tested any other charge. The valence-band top is the perfect cell's highest level, moved by r²SCAN's step from its k-point to the true top, and the gap of 0.8 eV is HSE06's by our DFT code. These values leave out spin–orbit coupling, which narrows the ground state's gap by 0.10 eV.", "As the Fermi level rises through the gap, the defect's charge goes from +1 to 0. (+1/0) is shallow: no deeper state of its electron was found, and a hydrogen-like model with a calculated band mass of 0.072 free-electron masses binds it by under 0.01 eV. No negative state was found to be stable in the gap.", "Counting from the valence-band top, the study from r²SCAN+rVV10's energies, in the same gap, has (+1/0) shallow, under 0.01 eV from the conduction-band bottom by a hydrogen-like model.", "At a charge of +1, it has 4 Se at 2.43 Å, where Mg had 4 Se at 2.57 Å.", "At a charge of −1 the extra electrons spread widely from each of the search's usual starting structures that settled in PBEsol, whose conduction band lies too low. So three distorted starting structures were relaxed again at a k-point where that band lies 0.10 eV higher. None gave a settled structure with those electrons localised in the gap. A DX centre isn't ruled out.", "With so narrow a gap in r²SCAN the bands are far from parabolic, so the band mass is rough, and so is a shallow level's depth. Only the nearest neighbours are listed, so longer bonds may be left out.", "Another form of this crystal is 1 meV per atom lower, so this one may be unstable to a distortion that this supercell can't hold.", "The remaining notes are on the crystal's structure and ground state.", "In r²SCAN+rVV10, a gap as narrow as this crystal's is often half the real one, or less."], "on_the_method": {"known_error": "Twenty donors' levels were 0.13 eV from measured ones on average, but the eight deeper than 0.1 eV were 0.3 off and the worst 1.2."}}, "run_times": {"this_property": ["Our DFT code, r²SCAN single point, 2 runs (8 atoms): 5 s (54 k-points) and 7 s (256 k-points) on 4 vCPUs (AMD EPYC).", "Our DFT code, r²SCAN single point with band energies, 3 runs (8 atoms, 5×5×5 k-mesh): from 6 s (bands at 2 k-points) to 10 s (bands at 36 k-points) on 4 vCPUs (AMD EPYC), summing to 25 s.", "Our DFT code, HSE06 single point with band energies (8 atoms, 5×5×5 k-mesh, bands at 1 k-point): 47 s on 16 vCPUs (AMD EPYC).", "Our DFT code, r²SCAN single point with band energies (8 atoms, 5×5×5 k-mesh, bands at 4 k-points): 7 s on 4 vCPUs (AMD EPYC).", "Our DFT code, r²SCAN DFPT permittivity and Born charges with their ground state (8 atoms, 32 k-points): 3.6 min on 4 vCPUs (AMD EPYC).", "Our DFT code, r²SCAN DFPT Γ-point phonons with their ground state (8 atoms, 32 k-points): 11 min on 4 vCPUs (AMD EPYC).", "pydefect, finite-size charge corrections, 10 runs: 2 to 3 s each on 4 vCPUs (AMD EPYC), summing to 24 s.", "Its runs, timed or not, include those on the perfect crystal, and the semilocal search for the defect's structures."]}}